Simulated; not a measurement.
{"formula": "TiFeGe2", "space_group": "P4/nmm", "property": "electric field gradients and quadrupole couplings", "method": {"name": "r²SCAN", "program": "dft", "known_error": "In our tests on 74 crystals, none a known magnet or with a U, 83 quadrupole couplings lay typically 10% from the measured ones, but small ones can be far off, and in four salts with nearly degenerate d orbitals Fe's Mössbauer splittings were mostly 1.6 to 3 times too large."}, "notes": ["The gradients are for atoms at rest. Vzz is the tensor's principal value of largest size. A coupling is the size of eQVzz/h, for the isotope's tabulated quadrupole moment Q (Stone, IAEA, INDC(NDS)-0833, 2021). A site's number counts its element's sites in the structure's order.", "The gradients are those of the magnetic state, whose order, uneven filling of the orbitals or slight distortion can give a site a gradient or an asymmetry that the structure's symmetry forbids. Where it makes a site's atoms differ, the largest is given. An NQR line leaves out the hyperfine field of that order, which would split it.", "The remaining notes are on the crystal's structure and ground state.", "r²SCAN puts the magnetic metals Cr, Fe and Co too low in energy beside many of their compounds, so one that has been made can seem unstable, most of all where that element is among its competing phases.", "r²SCAN can give a metal moments that are too large, or that the real one lacks, and can choose the wrong order."], "caution": "Some of these results are doubtful; see the notes after them.", "structure": {"origin_choice": 2, "cell": {"a": 3.636, "c": 9.042}, "sites": [["Ti", "2c", 0.25, 0.25, 0.2721], ["Fe", "2a", 0.75, 0.25, 0], ["Ge", "2b", 0.75, 0.25, 0.5], ["Ge", "2c", 0.25, 0.25, 0.8108]], "relaxed_in": "r²SCAN", "starting_structure": "a guess, made by putting other elements into a known structure and scaling its cell"}, "values": {"sites": {"Ti": {"Vzz_1e21_V_per_m2": -1.24, "asymmetry": 0.0, "Vzz_axis": "along c", "isotope": "49Ti", "quadrupole_coupling_size_MHz": 7.43, "highest_NQR_line_MHz": 1.59}, "Fe": {"Vzz_1e21_V_per_m2": 3.6, "asymmetry": 0.0}, "Ge1": {"Vzz_1e21_V_per_m2": -9.21, "asymmetry": 0.0, "isotope": "73Ge", "quadrupole_coupling_size_MHz": 43.6, "highest_NQR_line_MHz": 7.27}, "Ge2": {"Vzz_1e21_V_per_m2": 6.28, "asymmetry": 0.0, "isotope": "73Ge", "quadrupole_coupling_size_MHz": 29.8, "highest_NQR_line_MHz": 4.96}}}, "ground_state": {"method": "r²SCAN", "program": "dft", "energy_above_hull_meV_per_atom": 35, "magnetic_order": "antiferromagnetic"}, "notes_on_the_results": {"notes": ["At Fe, Ge1 and Ge2, a coarser mesh of k-points may change the gradient by up to a quarter, or by 0.04 × 10²¹ V/m² where it is small."]}, "run_times": {"this_property": ["r²SCAN single point with electric field gradients, 2 runs (16 atoms, spin-polarised): 25 s (392 k-points) and 1.9 min (784 k-points) on 16 vCPUs."]}}